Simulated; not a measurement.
{"formula": "Rb2PoBr6", "space_group": "I4/m", "property": "spin–orbit splittings at the band edges", "method": {"name": "r²SCAN with spin–orbit coupling", "program": "dft", "known_error": "In our tests on 11 semiconductors with no atom heavier than tellurium, r²SCAN's split-off energies were typically 5% under the measured ones (in Carrier and Wei, arXiv:cond-mat/0403409), while its gaps are usually too narrow, and its spin splittings have had only one test against measurement (Sakano et al., arXiv:1205.3005)."}, "notes": ["The bands, and so the gap, were made self-consistent with spin–orbit coupling, with no atom moved.", "The crystal has an inversion, which with time reversal keeps every level twofold, so no band's spins are split.", "Coordinates of k are in the reciprocal axes of the conventional cell.", "The remaining notes are on the crystal's structure and ground state.", "Nearly all the compounds of Po from which the hull is built are copies of like elements' compounds, so a missing competing phase is likelier than usual.", "Without spin–orbit coupling, the gap in r²SCAN+rVV10 of a compound of Pb, Bi or Po can be far wider than the real one, as it is in PbTe and Bi₂Te₃.", "With spin–orbit coupling a gap in r²SCAN+rVV10 is usually too narrow, so it needn't be nearer the real one than the gap without."], "structure": {"cell": {"a": 7.51, "c": 11.175}, "sites": [["Rb", "4d", 0, 0.5, 0.25], ["Po", "2a", 0, 0, 0], ["Br", "4e", 0, 0, 0.2481], ["Br", "8h", 0.2118, 0.3008, 0]], "relaxed_in": "r²SCAN+rVV10", "starting_structure": "a calculated one, made by putting other elements into a structure from the Materials Project or the Crystallography Open Database, with its cell estimated from like compounds, by learned potentials and a fit to DFT's volumes"}, "values": {"r²SCAN_gap_without_the_coupling_eV": 2.84, "r²SCAN_gap_with_the_coupling_eV": 1.97, "valence_top_at": "zone-boundary point k = (0.5, 0.5, 0.5)", "conduction_bottom_at": "Γ", "valence_spin_splitting_meV": 0, "valence_spin_splitting_coefficient_α_eV_Å": 0, "conduction_spin_splitting_meV": 0, "conduction_spin_splitting_coefficient_α_eV_Å": 0}, "ground_state": {"method": "r²SCAN+rVV10", "program": "dft", "energy_above_hull_meV_per_atom": 0, "magnetic_order": "none"}, "notes_on_the_results": {"notes": ["Without the coupling, the conduction edge at the zone-boundary point k = (0.5, 0, 0.5) has three levels within 1.14 eV. With it, the second pair of levels there lies 1.74 eV higher than the first, and the third 2.33 eV higher. The closest fit to one threefold level has a split-off energy of 1.80 eV. That doesn't count as a value, since levels so far apart may be unrelated, and fit by chance.", "Without the coupling, the valence edge isn't a threefold level that lies clear of the other bands, so it gets no split-off energy."]}, "run_times": {"this_property": ["r²SCAN single point, 2 runs (9 atoms): 7 s (3×3×3 k-mesh) and 17 s (5×5×5 k-mesh) on 4 vCPUs (Intel Xeon).", "r²SCAN single point with band energies, 2 runs (9 atoms, 3×3×3 k-mesh): 25 s (bands at 55 k-points) and 25 s (bands at 49 k-points) on 4 vCPUs (Intel Xeon).", "r²SCAN+SOC single point with band energies (9 atoms, 3×3×3 k-mesh, with a search for the band edges over many further k-points): 81 s on 16 vCPUs (Intel Xeon).", "Together these used 27 vCPU-minutes."]}}